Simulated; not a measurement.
{"step": "CH3C* → CH2C* + H*", "face": "Rh(100)", "about": "Part of a network of reactions for the thermal atomic layer deposition of Rh on itself. The slab was cut from the crystal at rev-vdW-DF2's lattice (a = 3.811 Å), and is 7.6 Å thick, with its lowest 60% of atoms held. In rev-vdW-DF2 its surface energy is 14% above that of the lowest face that was tried, (111). In rev-vdW-DF2's tests of this slab with Cl, CO and an adatom, a finer k-mesh than the energies' moved an energy of adsorption by up to 0.01 eV (0.6%), a wider cell (where the site was the same) by 0.007 eV (0.4%), and more held layers by 0.02 eV (1.1%), where the percentages are of those energies' mean size.", "method": "Plane-wave PAW DFT in our DFT code. rev-vdW-DF2 made the structures and vibrations, from starts that learned potentials proposed, and r²SCAN+rVV10, optB88-vdW and RPBE are single points on those structures. optB88-vdW is close kin to rev-vdW-DF2, so their agreement shows little, and RPBE has no dispersion, so it binds large fragments too weakly. A star marks what is adsorbed. Each fragment is alone in its cell on a clean face, where a film that grows is crowded and rough. Energies are electronic, with no zero-point energy unless they say so. The slab is Rh80, with its lowest 48 atoms held, in a cell of 1.16 nm² by 22.5 Å, with a dipole correction. Its k-mesh is 2×2 shifted for structures and 3×3 for energies, which are extrapolated from a Gaussian smearing of 0.2 eV. Each energy had a search for lower electronic states. rev-vdW-DF2's also tested for a magnet, and the other methods have spin only where it found one. Wavenumbers are with the slab held still, so by the reduced mass the stretch of a bond to one of its atoms is too low, by up to about half where that atom is much the lighter. Reactants and products are each at their lowest found, and apart, from runs that aren't among those timed here. Atoms count as bonded within 1.22 times the sum of their covalent radii plus 0.1 Å, and hollows of different stacking aren't told apart.", "search": "The learned potential PET-MAD began 18 scans and 40 guesses with the bonds half made, and refined the lowest, which it also tried at 24 other places. Another learned potential climbed from 32 copies of the lowest tops. DFT tried 1 of the lowest paths, and a lower one may exist. Moves between sites and conformers are taken to be faster than the step. One calculator jumped between all these structures, which is the likely cause of any warning on its trajectory's energy.", "known_errors": ["Against 15 barriers of small molecules on Ru, Rh, Ir and NiAl, derived from measurements (three are those of functionals that match molecular beams, one of them RPBE), the mean absolute error was 0.41 eV (46% of the mean size) in rev-vdW-DF2, 0.50 (55%) in r²SCAN+rVV10, 0.35 (39%) in optB88-vdW and 0.16 (18%) in RPBE. On average rev-vdW-DF2 put the 7 from the gas 0.56 eV (77%) too low, the 5 splittings on the surface 0.29 eV (31%) too low and the 3 recombinations 0.28 eV (22%) too high. In rev-vdW-DF2, 29 differences between them of over 0.2 eV (0.87 on average) were 58% off, and 86% had the right sign. So rev-vdW-DF2 missed our pass mark (0.2 eV and 25%, with differences under 50% off and 85% right in sign). RPBE met it. Trends between faces are barely tested. No measured case had a halogen, a precursor or a large ligand, or was on Mo or a silicide.", "A random 162 steps were searched again on PET-MAD alone, about three times as hard and from another seed. In rev-vdW-DF2 its top was over 0.1 eV lower (about 14% of a typical barrier) in 24, and that much higher in 11. Only 10 of the lower ones were converged saddles that lead to the products, and those were at most 0.5 eV lower.", "As a test of the program alone, VASP made r²SCAN+rVV10 single points on the same structures for 1099 steps of smaller fragments without spin. Its barriers differed from our DFT code's by a mean 0.004 eV (0.6% of their mean size), and by at most 0.03."], "outcome": "The top is a saddle that was converged on DFT's forces, with a negative curvature along its mode. DFT relaxations from its two sides gave the structures before and after it. Those could stop at 0.05 eV/Å, so either may be a shelf and no true minimum.", "top_above_the_reactants_eV": {"rev-vdW-DF2": 0.69, "r²SCAN+rVV10": 0.65, "optB88-vdW": 0.75, "RPBE": 0.82, "range": "0.17 eV, 23% of their mean size (0.10 eV without RPBE)"}, "reaction_energy_eV": {"rev-vdW-DF2": 0.14, "r²SCAN+rVV10": 0.06, "optB88-vdW": 0.19, "RPBE": 0.3, "range": "0.24 eV, 139% of their mean size (0.13 eV without RPBE)", "signs": "agree"}, "rates": {"about": "By transition-state theory, at kT/h over the highest in free energy of the top and the two sides, with no tunnelling, diffusion or count of equivalent paths. Where two fragments meet, a constant is per site, and is to be multiplied by both coverages. The adsorbate's atoms vibrate harmonically on a rigid slab, with imaginary modes and those under 50 cm⁻¹ raised to that, which understates the entropy of what is loosely bound.", "°C": [200, 300, 400], "forward": {"rev-vdW-DF2_zero_point_change_to_the_top_eV": -0.13, "rev-vdW-DF2_prefactor_over_the_top_at_300_°C_per_s": "1.6e+12", "log10_rate_constant_per_s": {"rev-vdW-DF2": [6.2, 7.3, 8.1], "r²SCAN+rVV10": [6.6, 7.6, 8.4], "optB88-vdW": [5.5, 6.7, 7.6], "RPBE": [4.9, 6.2, 7.1], "range": [1.7, 1.4, 1.3], "range_without_RPBE": [1.1, 0.9, 0.8]}}, "backward": {"rev-vdW-DF2_zero_point_change_to_the_top_eV": 0.01, "rev-vdW-DF2_prefactor_over_the_top_at_300_°C_per_s": "8.1e+12", "log10_rate_constant_per_s": {"rev-vdW-DF2": [7.0, 8.0, 8.8], "r²SCAN+rVV10": [6.5, 7.7, 8.5], "optB88-vdW": [6.8, 7.9, 8.7], "RPBE": [7.3, 8.3, 9.0], "range": [0.8, 0.6, 0.5], "range_without_RPBE": [0.5, 0.3, 0.3]}}}, "in_rev-vdW-DF2": {"apart": {"CH3C*": "C to 4 Rh", "CH2C*": "C to 4 Rh; C to 1 Rh", "H*": "H to 2 Rh"}, "along_the_path": {"before": {"eV_against_the_top_on_the_structures_mesh": -0.67, "parting_C2–H3_Å": 1.1, "bonded": "C to 4 Rh"}, "top": {"eV_against_the_top_on_the_structures_mesh": 0.0, "parting_C2–H3_Å": 1.62, "bonded": "C to 4 Rh; C to 1 Rh; H to 1 Rh"}, "after": {"eV_against_the_top_on_the_structures_mesh": -0.52, "parting_C2–H3_Å": 3.13, "bonded": "C to 4 Rh; C to 1 Rh; H to 2 Rh"}}, "at_the_top": {"bonds_to_the_slab_Å": {"C1–Rh(s)": [2.09, 2.11, 2.11, 2.11], "C2–Rh(s)": [2.23], "H3–Rh(s)": [1.62]}, "own_bonds_Å": {"C1–C2": 1.45, "C2–H4": 1.1, "C2–H5": 1.1}, "bader_charge_e": -0.33, "bader_charges_e": {"C1": -0.4, "C2": -0.06, "H3": -0.0, "H4": 0.07, "H5": 0.07}, "work_function_eV": {"clean": 5.37, "with_it": 4.97}, "d_band_centre_of_the_bonded_atoms_when_clean_eV": -1.69, "largest_move_of_a_slab_atom_Å": 0.23, "wavenumbers_cm-1": "813i 142 228 266 350 380 476 827 994 1036 1132 1405 1871 2972 3045", "structure_Å": "C1 0.00 0.00 0.97; C2 -0.60 -0.60 2.14; H3 -1.72 -1.72 1.78; H4 -1.30 0.00 2.74; H5 0.00 -1.30 2.74; Rh(s) -1.33 1.35 0.03; Rh(s) -1.39 -1.39 0.22; Rh(s) 1.34 1.34 0.08; Rh(s) 1.35 -1.32 0.03"}}, "run_times": ["a search for a fragment's poses with the learned potential PET-MAD (85 atoms): 274 s on 16 vCPUs (Intel Xeon).", "a search for a step's saddles with the learned potential PET-MAD (85 atoms): 849 s on 16 vCPUs (AMD EPYC).", "rev-vdW-DF2 search for a saddle and its ends in our DFT code, with the learned potential PET-MAD choosing the steps (85 atoms): 805 s on 16 vCPUs (Intel Xeon).", "rev-vdW-DF2 relaxation of a slab in our DFT code (80 atoms): 67 s on 16 vCPUs (Intel Xeon).", "rev-vdW-DF2 single point on a slab in our DFT code, with a search for lower electronic states, 3 runs (80 to 85 atoms): 26 to 531 s each on 16 vCPUs (AMD EPYC).", "r²SCAN+rVV10 single point on a slab in our DFT code, with a search for lower electronic states, 2 runs (80 to 85 atoms): 263 to 309 s each on 16 vCPUs (AMD EPYC, Intel Xeon).", "optB88-vdW single point on a slab in our DFT code, with a search for lower electronic states, 2 runs (80 to 85 atoms): 69 to 98 s each on 16 vCPUs (AMD EPYC, Intel Xeon).", "RPBE single point on a slab in our DFT code, with a search for lower electronic states, 2 runs (80 to 85 atoms): 41 to 56 s each on 16 vCPUs (AMD EPYC, Intel Xeon).", "searches for saddles and their ends with a learned potential, and not DFT (85 atoms): 6 s on one shared H100.", "rev-vdW-DF2 force constants of an adsorbate by finite differences in our DFT code (85 atoms): 724 s on 16 vCPUs (AMD EPYC)."]}